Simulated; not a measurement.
{"formula": "Ge", "space_group": "Fd-3m", "property": "point defect", "of": {"defect": "Cu on Ge's site"}, "method": {"name": "HSE06 supercell at one k-point, with the atoms relaxed from where r²SCAN left them after a search in PBEsol, and corrected for its size, with r²SCAN's changes of energy in a larger supercell of 128 atoms", "program": "VASP 6.6.1, with our DFT code for the band gap and the permittivities, our DFT code for the step to the valence-band top, and pydefect 0.10.1 for the correction", "known_error": "This sort of defect wasn't checked systematically, but donors' levels deeper than 0.1 eV were 0.3 eV from measured ones on average, and anion vacancies' 0.5 eV; those tests had no larger supercell and no relaxation in the hybrid. This method failed a later check on impurities in Ge, which was that check's only host with a gap under 1 eV. It missed 9 of 19 measured levels, and we allowed at most a fifth. With each missed one put at a band edge, it was off by 31% of the gap on average, and a guess of mid-gap by 24%. That leaves out 11 more, which it hadn't settled or hadn't been run for. This method failed a later check on 3d metals on a host atom's site, though it would have passed without the cases in Ge. It missed 10 of 29 measured levels, and we allowed at most a fifth. With each missed one put at a band edge, it was off by 22% of the gap on average, and a guess of mid-gap by 22%. That leaves out 16 more, which it hadn't settled or hadn't been run for. Of the 14 in hosts other than Ge it missed 1, and was off by 9%, against that guess's 22%. Any check of this hybrid's levels against measurement, here or in the notes, used r²SCAN's step from the supercell's highest filled level to the valence-band top. None was repeated with the hybrid's own step, which is used here. That step is calculated in our DFT code, and is taken to be the same in VASP."}, "notes": ["Only the nearest neighbours are listed, so longer bonds may be left out.", "A shallow level's depth isn't the hybrid's own, since the model takes its mass and permittivity from the study in r²SCAN."], "caution": "The crystal's structure or ground state is in some doubt; see the notes after the results.", "structure": {"origin_choice": 2, "cell": {"a": 5.673}, "sites": [["Ge", "8a", 0.125, 0.125, 0.125]], "relaxed_in": "r²SCAN", "starting_structure": "a measured one from the Crystallography Open Database"}, "values": {"host_band_gap_eV": 0.77, "stable_charges": [0, -1, -2], "further_charges_may_be_stable": true, "transition_levels": [{"charges": "0/-1", "above_valence_band_eV": 0.01, "below_conduction_band_eV": 0.75, "kind": "shallow acceptor"}, {"charges": "-1/-2", "above_valence_band_eV": 0.5, "below_conduction_band_eV": 0.27}], "capture_of_a_carrier": {"charge_before": -2, "captures": "hole", "zero_phonon_line_eV": 0.5, "relaxation_energy_eV": 0.09, "mean_phonon_energy_meV": 27, "huang_rhys_factor": null, "classical_barrier_to_nonradiative_capture_eV": null, "emission_peak_if_radiative_eV": 0.41, "emission_width_at_300_K_eV": 0.17}}, "measured": ["Measured on Ge (Fd-3m): defect level above the valence band 0.33 eV (for Cu, acceptor, deep level).", "Measured on Ge (Fd-3m): defect level above the valence band 0.32 eV (for Cu, substitutional acceptor, -/2-, Hall vs temperature).", "Measured on Ge (Fd-3m): defect level above the valence band 0.33 eV (for Cu, acceptor, second of three levels).", "Measured on Ge (Fd-3m): defect level above the valence band 41.3 meV (for Cu, substitutional Cu acceptor, 0/- transition, enthalpy).", "Measured on Ge (Fd-3m): defect level below the conduction band 0.26 eV (for Cu, acceptor).", "Measured on Ge (Fd-3m): defect level below the conduction band 0.26 eV (for Cu, acceptor, substitutional, 2-/3-, Hall vs temperature).", "Measured on Ge (Fd-3m): defect level below the conduction band 0.26 eV (for Cu, substitutional acceptor, 2-/3-, Hall vs temperature)."], "ground_state": {"method": "r²SCAN", "program": "our DFT code", "energy_above_hull_meV_per_atom": 0, "magnetic_order": "none"}, "notes_on_the_results": {"notes": ["Charges from −1 to −3 were calculated, in a supercell of 54 atoms whose images lie 12.0 Å apart. There, at one mean-value k-point, away from Γ, VASP relaxed six defect structures with PBEsol, and then, with r²SCAN, the best at each charge that the defect held. A relaxation stops, often at its first step in the second functional, once it is predicted to gain under 4 meV more in the first or 8 meV in the second, and that gain is counted. One that runs out of steps may have up to 50 meV left. The size correction (after Kumagai and Oba) uses a static permittivity of 17.5. Across a direct gap of only 0.37 eV that permittivity may be too large, and so the correction too small.", "VASP then relaxed the perfect cell and three of the defect's structures in HSE06, on the same lattice. The perfect cell's atoms hardly moved. The valence-band top is the perfect cell's highest level, moved by HSE06's own step from its k-point to the true top, and the gap of 0.8 eV is HSE06's by our DFT code. The step from the perfect cell's highest filled level to the valence-band top is 0.30 eV, by two HSE06 runs in our DFT code on r²SCAN's structures: the perfect supercell at its one k-point, and the crystal's own cell on a k-mesh. Having only one k-point shifts that level, usually downwards through the exact exchange, and counting the step from it cancels that error.", "With r²SCAN, VASP also relaxed the states that are stable or nearly so in a larger supercell, of 128 atoms whose images lie 16.0 Å apart, and corrected them likewise. That changed their energies by +0.21 eV at −1, +0.11 eV at −2 and +0.02 eV at −3. HSE06 wasn't run in that cell, and its energies at those charges are given the same changes.", "As the Fermi level rises through the gap, the defect's charge goes from 0 to −1, then −2. (0/−1) is shallow: no supercell had that charge, and a hydrogen-like model with a calculated band mass of 0.27 free-electron masses binds it by roughly 0.012 eV. (−1/−2) lies 0.50 eV above the valence-band top and 0.27 eV below the conduction-band bottom. No positive state was found to be stable in the gap.", "Counting from the valence-band top, the study from r²SCAN's energies, in the same gap, has (0/−1) shallow, about 0.012 eV from the valence-band top by a hydrogen-like model; (−1/−2) at 0.29 eV.", "At a charge of −2, with one unpaired electron and 70% of the atoms' spin on one Cu and five Ge, it has 4 Ge at 2.29 to 2.32 Å, where Ge had 4 Ge at 2.46 Å. At a charge of −1, it has 4 Ge at 2.29 to 2.35 Å, where Ge had 4 Ge at 2.46 Å.", "The defect's own relaxation in HSE06 gained 0.03 eV at −1, 0.01 eV at −2 and 0.02 eV at −3.", "At a charge of −2 the defect can capture a hole from the valence-band top, which frees 0.50 eV. The atoms then move, by 1.4 amu^½ Å in mass-weighted distance, and give 0.09 eV to phonons, so the emission peaks at 0.41 eV. By the forces that set off that motion, the phonons' mean energy is 27 meV. That makes the band 0.12 eV wide at half its height in the cold, and 0.17 eV at 300 K. The classical barrier to capture and the Huang–Rhys factor are too sensitive to the small forces that were left on the initial structure to be given. Any error in HSE06's gap passes into these energies. Stiff modes rule the phonons' mean energy, so a Huang–Rhys factor made from it would be a lower bound. In our one test, HSE06 put the emission of C in GaN 0.6 eV too low.", "Where Cu has a partly filled d or f shell, its levels are less sure, since its starting structures and spins are r²SCAN's, and a hybrid too can misplace such a shell. No run was made at a charge of 0, so a deeper state there isn't ruled out. No run was made at a positive charge, since the search stops where PBEsol shows no level of the defect's own for more holes, so such a state isn't ruled out. That near the conduction-band bottom, and at so high a charge, (−1/−2) may not lie in the gap at all, given the error of the correction for the cell's size.", "The remaining notes are on the crystal's structure and ground state.", "In r²SCAN, a gap as narrow as this crystal's is often half the real one, or less."]}, "run_times": {"this_property": ["Our DFT code, r²SCAN single point (2 atoms, 6×6×6 k-mesh): 4 s on 4 vCPUs (Intel Xeon).", "Our DFT code, HSE06 single point with band energies (2 atoms, 7×7×7 k-mesh, bands at 3 k-points): 10 s on 16 vCPUs (AMD EPYC).", "Our DFT code, r²SCAN single point with band energies (2 atoms, 7×7×7 k-mesh, bands at 4 k-points): 5 s on 4 vCPUs (Intel Xeon).", "Our DFT code, r²SCAN DFPT Γ-point phonons, permittivity and Born charges with their ground state (2 atoms, 9×9×9 k-mesh, 9×9×9 k-mesh for the density and further k-points of its own for the field's response): 20 s on 4 vCPUs (Intel Xeon).", "pydefect, finite-size charge corrections, 17 runs: 1 to 3 s each on 4 vCPUs, summing to 35 s.", "Our DFT code, HSE06 single point of the perfect supercell for the step to the valence-band top (54 atoms, 1 k-point): 22 s on 16 vCPUs (Intel Xeon).", "Our DFT code, HSE06 single point with band edges for the step to the valence-band top (2 atoms, 576 k-points): 7 s on 16 vCPUs (Intel Xeon).", "Its runs, timed or not, include those on the perfect crystal, and the semilocal search for the defect's structures."]}}